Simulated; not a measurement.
{"material": "amorphous Al₈₆La₈Y₆ oxynitride with 30% N", "family": "amorphous high-κ oxides", "design": {"base": "Al", "second": "Y", "second_percent": 6, "third": "La", "third_percent": 8, "fourth": null, "fourth_percent": 0, "nitrogen": 30}, "nominal_atomic_percent": {"Al": 37.32, "La": 3.47, "N": 16.98, "O": 39.62, "Y": 2.6}, "method": "One cell of this glass, which learned potentials quenched from the melt and DFT then relaxed. One cell's values scatter about the glass's. Springs kept the hot anions from pairing. So fast a quench leaves more disorder than a real glass has, and the composition may really crystallise or unmix. VASP then calculated the cells in r²SCAN+rVV10 at one k-point, without spin. A cell counts as relaxed if no force is over 0.15 eV/Å. A learned potential proposes how the ions follow a strain or a field, and directions in which it slides are pinned. That can leave one cell's modulus a fifth too high. The moduli are Voigt's averages, an upper bound. Neighbours are counted within 1.32 times the cation's usual distance to its three nearest anions, and their means are over the cations. The mean bond length averages each kind of bond's median. The formation energy is from the elements' crystals and molecules, whose runs had their own cutoff and k-meshes, with no correction. The electrons' responses are plain r²SCAN's. The spectrum is of independent electrons on a finer mesh, with the empty bands raised by HSE06's shift. Tauc's line is fitted where α is 30,000 to 200,000 per cm, and no gap is given where it ends well below the cells' lowest transitions. The index is at 633 nm, from ε∞ in a finite field, with that spectrum's dispersion.", "check_against_measurements": {"summary": "Against measurements on dense films and bulk glasses of oxides and oxynitrides, this method's mean error, and its root-mean-square error in a change, were: density 1% low and 5% (45 cases); Young's modulus 18% low and 21% (29 cases); index 1% high and 3% (34 cases); dielectric constant κ 3% low and 37% (76 cases); Tauc gap 13% low and 23% (31 cases, and 1 with no value). Over amorphous materials of all sorts, they were 1% high and 2% for 50 bond lengths, and 1% high and 13% for 53 coordination numbers. No formation energy or thermal conductivity was compared.", "properties": {"density": {"bar": "met", "least_change_taken_as_resolved": "12%"}, "Young's modulus": {"bar": "missed, with an error in a change of 21% (23% among films), against a bar of 11% and 64% for predicting no change", "least_change_taken_as_resolved": "26%"}, "refractive index": {"bar": "missed, with an error in a change of 4.1% among films, against a bar of 3.5% and 19% for predicting no change", "least_change_taken_as_resolved": "7%"}, "dielectric constant κ": {"bar": "missed, with an error in a change of 37% (45% among films), against a bar of 15% and 90% for predicting no change", "least_change_taken_as_resolved": "57%"}, "Tauc gap": {"bar": "missed, with an error in a change of 23%, against a bar of 9% and 39% for predicting no change", "least_change_taken_as_resolved": "26%"}, "mean bond length": {"bar": "missed, with an error in a change of 2.7% among films, against a bar of 2% and 22% for predicting no change", "least_change_taken_as_resolved": "4%"}, "mean coordination number": {"bar": "missed, with an error in a change of 13% (15% among films), against a bar of 10% and 69% for predicting no change", "least_change_taken_as_resolved": "17%"}}}, "atoms_in_the_cell": {"Al": 37, "La": 4, "N": 17, "O": 39, "Y": 2}, "density_g_per_cm3": 3.501, "youngs_modulus_gpa": 136.465, "mean_coordination": 4.488, "mean_bond_length_angstrom": 1.955, "formation_energy_ev_per_atom": -2.644, "static_dielectric_constant": 10.1, "refractive_index": 1.846, "tauc_gap_ev": 4.536, "bulk_modulus_gpa": 108.724, "shear_modulus_gpa": 52.86, "electronic_dielectric_constant": 3.323, "hse06_gap_between_levels_at_gamma_ev": 3.628, "failures": [], "structure_from_the_learned_potential": {"cubic_cell_side_angstrom": 10.735, "positions_angstrom": {"Al": [[7.209, 0.261, 5.046], [2.725, 2.093, 0.417], [1.616, 8.749, 6.676], [7.295, 8.165, 5.165], [5.834, 4.838, 4.716], [4.043, 0.758, 9.411], [1.802, 9.855, 0.224], [2.957, 2.549, 3.599], [6.339, 2.141, 0.064], [2.463, 0.882, 6.25], [5.413, 10.232, 7.082], [6.939, 6.238, 2.272], [6.051, 1.615, 3.137], [10.366, 2.236, 7.1], [10.185, 5.93, 2.047], [8.651, 8.799, 3.085], [4.418, 7.482, 6.412], [8.342, 3.112, 5.372], [9.949, 10.369, 5.227], [6.798, 5.328, 10.08], [5.849, 9.248, 2.657], [2.666, 7.606, 9.24], [4.373, 9.632, 4.76], [4.043, 5.497, 8.658], [1.235, 5.856, 7.437], [0.41, 3.372, 2.009], [0.893, 0.48, 8.751], [10.132, 7.366, 5.091], [3.509, 4.52, 5.784], [0.652, 8.128, 2.179], [1.254, 0.541, 2.991], [8.828, 1.157, 2.88], [2.534, 3.051, 8.196], [0.63, 4.418, 4.81], [8.115, 3.468, 1.508], [8.251, 1.236, 7.889], [1.264, 4.87, 10.118]], "La": [[8.998, 0.27, 10.648], [6.239, 8.416, 9.83], [8.614, 5.268, 7.393], [3.763, 6.823, 1.984]], "N": [[5.746, 8.681, 6.081], [1.294, 9.805, 1.962], [2.344, 3.962, 4.569], [7.047, 7.85, 3.197], [2.794, 4.782, 7.473], [7.724, 1.847, 4.241], [2.338, 0.645, 10.063], [7.161, 1.83, 1.664], [8.141, 2.971, 7.23], [5.694, 4.853, 8.711], [5.781, 10.648, 3.88], [1.832, 2.2, 2.062], [9.995, 7.515, 3.276], [1.441, 2.083, 7.211], [1.296, 7.583, 8.037], [9.968, 1.404, 8.811], [8.385, 9.61, 4.78]], "O": [[0.217, 8.901, 5.596], [4.59, 2.507, 3.101], [7.507, 4.68, 5.178], [2.321, 0.95, 4.42], [2.202, 3.371, 9.961], [6.823, 0.528, 6.817], [8.408, 5.213, 1.95], [0.19, 5.202, 8.724], [5.015, 3.557, 5.682], [6.15, 6.406, 0.634], [4.091, 0.148, 6.098], [2.953, 8.539, 10.643], [7.027, 1.372, 9.34], [10.644, 4.571, 3.233], [8.779, 10.249, 2.114], [8.339, 9.191, 9.451], [10.467, 7.302, 0.769], [2.771, 5.933, 9.988], [4.139, 7.266, 8.204], [0.374, 5.954, 5.828], [1.698, 6.724, 2.384], [0.353, 9.73, 9.851], [8.57, 7.152, 5.931], [3.077, 8.434, 5.74], [8.095, 6.352, 9.391], [5.915, 9.449, 0.944], [4.911, 10.145, 8.738], [0.305, 4.671, 0.813], [4.565, 1.865, 0.04], [4.249, 8.633, 3.259], [10.409, 0.685, 3.825], [4.599, 5.986, 5.52], [10.136, 3.442, 5.678], [9.503, 0.788, 6.425], [7.236, 3.76, 10.729], [5.659, 5.326, 3.06], [1.707, 10.348, 7.318], [9.626, 2.47, 1.803], [3.99, 2.018, 8.156]], "Y": [[9.99, 7.776, 9.496], [5.903, 2.945, 7.571]]}}, "structure_relaxed_by_dft": {"cubic_cell_side_angstrom": 10.715, "positions_angstrom": {"Al": [[7.187, 0.259, 5.037], [2.733, 2.088, 0.425], [1.613, 8.725, 6.657], [7.283, 8.139, 5.167], [5.834, 4.819, 4.711], [4.045, 0.753, 9.393], [1.805, 9.846, 0.212], [2.949, 2.538, 3.589], [6.332, 2.139, 0.073], [2.451, 0.879, 6.244], [5.394, 10.211, 7.062], [6.927, 6.232, 2.269], [6.033, 1.61, 3.119], [10.314, 2.248, 7.108], [10.188, 5.937, 2.045], [8.633, 8.786, 3.095], [4.414, 7.462, 6.403], [8.342, 3.11, 5.358], [9.93, 10.35, 5.232], [6.775, 5.322, 10.067], [5.84, 9.233, 2.64], [2.672, 7.598, 9.227], [4.355, 9.604, 4.737], [4.044, 5.474, 8.651], [1.245, 5.837, 7.415], [0.403, 3.378, 2.001], [0.902, 0.508, 8.716], [10.116, 7.344, 5.088], [3.517, 4.499, 5.775], [0.62, 8.137, 2.154], [1.234, 0.553, 2.986], [8.794, 1.165, 2.875], [2.532, 3.033, 8.197], [0.63, 4.411, 4.798], [8.107, 3.468, 1.506], [8.245, 1.199, 7.888], [1.26, 4.859, 10.099]], "La": [[8.996, 0.27, 10.641], [6.226, 8.413, 9.812], [8.61, 5.25, 7.409], [3.73, 6.753, 1.994]], "N": [[5.739, 8.661, 6.072], [1.265, 9.809, 1.941], [2.347, 3.954, 4.557], [7.033, 7.838, 3.2], [2.797, 4.753, 7.462], [7.689, 1.849, 4.237], [2.333, 0.659, 10.038], [7.169, 1.824, 1.663], [8.168, 2.949, 7.219], [5.695, 4.824, 8.687], [5.76, 10.625, 3.869], [1.819, 2.199, 2.058], [9.972, 7.501, 3.277], [1.411, 2.053, 7.244], [1.306, 7.559, 8.02], [9.943, 1.4, 8.818], [8.363, 9.588, 4.785]], "O": [[0.212, 8.88, 5.589], [4.568, 2.5, 3.04], [7.5, 4.674, 5.187], [2.306, 0.955, 4.415], [2.217, 3.373, 9.955], [6.8, 0.535, 6.803], [8.397, 5.215, 1.943], [0.194, 5.171, 8.69], [5.01, 3.526, 5.657], [6.118, 6.399, 0.634], [4.074, 0.135, 6.078], [2.959, 8.53, 10.629], [7.011, 1.378, 9.321], [10.626, 4.573, 3.228], [8.76, 10.23, 2.124], [8.307, 9.215, 9.363], [10.386, 7.332, 0.754], [2.764, 5.923, 9.971], [4.144, 7.243, 8.194], [0.386, 5.945, 5.811], [1.633, 6.694, 2.317], [0.364, 9.716, 9.813], [8.562, 7.135, 5.952], [3.074, 8.404, 5.72], [8.065, 6.357, 9.378], [5.944, 9.472, 0.935], [4.897, 10.114, 8.717], [0.295, 4.678, 0.804], [4.564, 1.861, 0.045], [4.243, 8.598, 3.234], [10.375, 0.69, 3.83], [4.608, 5.961, 5.524], [10.133, 3.422, 5.659], [9.48, 0.769, 6.443], [7.221, 3.758, 0.001], [5.659, 5.302, 3.054], [1.707, 10.318, 7.306], [9.607, 2.471, 1.81], [3.991, 2.01, 8.131]], "Y": [[9.958, 7.796, 9.443], [5.923, 2.911, 7.548]]}}, "run_times": ["melt and quench on the learned potential PET-MAD-S 1.6 (with VASP's single points, to correct its pressure), 6 runs (97 to 99 atoms): 5,073 to 7,346 s each on 4 vCPUs (AMD EPYC).", "r²SCAN+rVV10 relaxation in VASP, 6 runs (97 to 99 atoms): 281 to 926 s each on 16 vCPUs (AMD EPYC, Intel Xeon).", "r²SCAN response to a field in VASP, 4 runs (97 to 99 atoms): 884 to 2,112 s each on 16 vCPUs (AMD EPYC, Intel Xeon).", "r²SCAN+rVV10 force constants in VASP, 4 runs (97 to 99 atoms): 422 to 762 s each on 16 vCPUs (AMD EPYC, Intel Xeon).", "r²SCAN+rVV10 elastic constants in VASP, 6 runs (97 to 99 atoms): 545 to 1,176 s each on 16 vCPUs (AMD EPYC, Intel Xeon).", "HSE06 levels in VASP, 4 runs (97 to 99 atoms): 128 to 179 s each on 16 vCPUs (AMD EPYC, Intel Xeon).", "r²SCAN optical spectrum in VASP, 4 runs (97 to 99 atoms): 597 to 757 s each on 16 vCPUs (AMD EPYC, Intel Xeon)."]}